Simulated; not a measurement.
{"formula": "AuTeI", "space_group": "P2_1/c", "property": "an insulator's quasiparticle gap, with spin–orbit coupling", "method": {"name": "G₀W₀ with spin–orbit coupling, starting from the crystal as relaxed in r²SCAN+rVV10", "program": "dft", "run_in": "G₀W₀ with spin–orbit coupling", "as_run": ["G₀W₀ from r²SCAN, by the DFT code, on the structure that r²SCAN+rVV10 relaxed in the DFT code, with the screening's full dependence on frequency and without phonons. Each band edge is then moved as spin–orbit coupling moves it in r²SCAN."], "by_quantity": ["band gap, least direct gap: G₀W₀ from r²SCAN, plus r²SCAN's shift by spin–orbit coupling"], "in_general": "One step of many-body perturbation theory corrects the band edges, usually r²SCAN's. With elements beyond Ni, each then moves as spin–orbit coupling moves it in r²SCAN. Excitons and phonons are left out. On 23 heavy-atom crystals it missed measured gaps by 0.2 eV on average and 0.9 at worst, mostly too wide. Beyond those, CsF's was 0.8 too narrow. Copper's filled d levels make gaps about 1 eV too narrow, probably partly because our basis is incomplete. The DFT code calculates the quasiparticle levels, and r²SCAN's with and without the coupling. Our own scripts extrapolate the first in plane waves and k-points, interpolate them onto the crystal's denser bands, and add the coupling's effect.", "caveats": ["No parameter was fitted to measurement, but r²SCAN is G₀W₀'s usual start here because it came nearest to measured gaps in tests, which may have included this crystal."]}, "notes": ["G₀W₀ from r²SCAN, by the DFT code, on the structure that r²SCAN+rVV10 relaxed in the DFT code, with the screening's full dependence on frequency and without phonons. Each band edge is then moved as spin–orbit coupling moves it in r²SCAN."], "caution": "Some of these results are doubtful; see the notes after them.", "values": {"band_gap_by_G₀W₀_plus_r²SCAN's_shift_by_spin–orbit_coupling_in_eV": 1.36, "least_direct_gap_by_G₀W₀_plus_r²SCAN's_shift_by_spin–orbit_coupling_in_eV": 1.45, "excess_of_the_least_direct_gap_over_the_band_gap_by_G₀W₀_plus_r²SCAN's_shift_by_spin–orbit_coupling_in_eV": 0.09}, "structure": {"cell": {"a": 7.282, "b": 7.672, "c": 7.309, "beta": 105.5}, "sites": [["Au", "4e", 0.0312, 0.1372, 0.2663], ["Te", "4e", 0.1764, 0.634, 0.9862], ["I", "4e", 0.3214, 0.0899, 0.1063]], "relaxed_in": "r²SCAN+rVV10", "starting_structure": "a measured one from the Crystallography Open Database"}, "notes_on_the_results": {"notes": ["Band gap in G₀W₀, with spin–orbit coupling: 1.36 eV, indirect, from Γ to a point near k = (0, 0.4, 0). The least direct gap is 1.45 eV, at a point near k = (0, 0.4, 0). Here k is in the reciprocal axes of the conventional cell. Without the coupling the band gap is 1.53 eV. The steps and the error that follow are of that gap.", "In r²SCAN without rVV10, G₀W₀'s two edge states lie 1.08 eV apart. With bare exact exchange in place of r²SCAN's exchange and correlation they would lie 5.5 eV apart, so screening takes back 4.0 eV. The quasiparticles' weights Z are 0.74 at the top and 0.75 at the bottom.", "Convergence: 16 k-points, with the screening and the empty bands cut off at 100 eV, give an unconverged 1.60 eV. Extrapolating the mesh, from 8 and 16 points, changes that by 0.00 eV. Extrapolating the basis, by runs with harder PAW files and cutoffs of up to 260 eV on a coarser mesh, and by a remainder that is fitted to higher cutoffs in small cells, changes it by −0.07 eV. An edge lies between the mesh's points, where the correction is interpolated. The numerical error is about ±0.06 eV, mostly from the basis."], "on_the_method": {"caveats": ["An edge lies between the mesh's points, where the correction is interpolated. The numerical error is about ±0.06 eV, mostly from the basis."], "uncertainty_of_the_calculation": {"band gap": "0.06 eV"}}}, "run_times": {"this_calculation": ["G₀W₀@r²SCAN quasiparticle energies with their ground state, 3 runs (12 atoms): from 25 s (2×2×2 k-mesh, 997 bands, 100 eV screening cutoff) to 3.3 min (2 k-points, 3,850 bands, 260 eV screening cutoff) on 16 vCPUs (Intel Xeon), summing to 4.3 min.", "G₀W₀@r²SCAN quasiparticle energies with their ground state, 3 runs (12 atoms, 2 k-points): from 20 s (997 bands, 100 eV screening cutoff) to 86 s (1,998 bands, 165 eV screening cutoff) on 4 vCPUs (AMD EPYC), summing to 2.5 min.", "r²SCAN+rVV10 single point with band energies, 2 runs (12 atoms, 30 k-points): 37 s (bands at 4 k-points) and 41 s (bands at 2 k-points) on 4 vCPUs (Intel Xeon).", "r²SCAN single point (12 atoms, 30 k-points): 7 s on 4 vCPUs (AMD EPYC).", "r²SCAN single point (12 atoms, 5×5×5 k-mesh): 15 s on 16 vCPUs (Intel Xeon).", "r²SCAN single point with band energies, 3 runs (12 atoms, 30 k-points): from 13 s (bands at 74 k-points) to 17 s (bands at 79 k-points) on 16 vCPUs, summing to 46 s.", "r²SCAN single point with band energies (12 atoms, 30 k-points, bands at 4 k-points): 37 s on 4 vCPUs (Intel Xeon).", "r²SCAN+SOC single point with band energies (12 atoms, 30 k-points, with a search for the band edges over many further k-points): 22 s on 16 vCPUs (Intel Xeon).", "Together these used 1.8 vCPU-hours."]}}